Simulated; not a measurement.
{"formula": "CsLiCrO4", "space_group": "P2_1/c", "property": "elastic stiffness", "method": {"name": "r²SCAN, from the stresses under strains of about 1% with the atoms relaxed, at 0 K", "program": "dft", "known_error": "In our tests of r²SCAN on semiconductors and insulators without moments, the bulk modulus was typically 6% from the measured one (167 crystals), and the shear modulus 4%, mostly too high (57)."}, "notes": ["The constants are the independent ones, in Voigt's notation, with x along a and y in the plane of a and b.", "The first three moduli are a polycrystal's, as Hill's means of Reuss's and Voigt's bounds, and they give the sound speeds and the Debye temperature. The hydrostatic bulk modulus is a single crystal's, in the limit of zero pressure. The minimum conductivity is Cahill's estimate of what vibrations alone would carry in the same solid fully disordered, at high temperature, and isn't the crystal's.", "An elastically stable crystal can still have unstable vibrations.", "The remaining notes are on the crystal's structure and ground state.", "In a chromate or an alkali metal's vanadate, the gap in r²SCAN can be too wide, as four were by 15 to 23% in our tests."], "structure": {"cell": {"a": 5.593, "b": 9.068, "c": 11.186, "beta": 120.21}, "sites": [["Cs", "4e", 0.0466, -0.0015, 0.274], ["Li", "4e", 0.3518, 0.1865, 0.0909], ["Cr", "4e", 0.3153, 0.7062, 0.5722], ["O", "4e", 0.0058, 0.7438, 0.949], ["O", "4e", 0.3334, 0.5264, 0.5793], ["O", "4e", 0.3699, 0.7293, 0.221], ["O", "4e", 0.4531, 0.2286, 0.4632]], "relaxed_in": "r²SCAN", "starting_structure": "a calculated one from the Materials Project"}, "values": {"bulk_modulus_GPa": 29.9, "shear_modulus_GPa": 10.9, "young_modulus_GPa": 29.0, "poisson_ratio": 0.34, "elastically_stable": true, "elastic_constants_GPa": {"C11": 51.3, "C12": 22.7, "C13": 20.5, "C22": 34.6, "C23": 25.1, "C33": 50.7, "C44": 16.0, "C55": 12.2, "C66": 7.3, "C15": -4.5, "C25": 0.5, "C35": -0.3, "C46": -1.2}, "density_g_per_cm3": 3.47, "hydrostatic_bulk_modulus_GPa": 29.4, "bulk_modulus_bounds_GPa": [29.4, 30.4], "shear_modulus_bounds_GPa": [10.1, 11.7], "universal_anisotropy_index": 0.83, "bulk_over_shear_modulus": 2.75, "young_moduli_along_x_y_z_GPa": [34.1, 18.2, 32.0], "linear_compressibilities_along_x_y_z_per_TPa": [9.0, 17.6, 7.39], "longitudinal_sound_speed_km_per_s": 3.58, "transverse_sound_speed_km_per_s": 1.77, "mean_sound_speed_km_per_s": 1.99, "debye_temperature_K": 228, "minimum_lattice_thermal_conductivity_W_per_m_K": 0.59}, "ground_state": {"method": "r²SCAN", "program": "dft", "energy_above_hull_meV_per_atom": 0, "magnetic_order": "none"}, "run_times": {"this_property": ["r²SCAN relaxation in a fixed cell for the elastic constants (28 atoms, 54 k-points, 5 steps): 54 s on 4 vCPUs (Intel Xeon 6975P-C).", "r²SCAN relaxation in a fixed cell for the elastic constants, 7 runs (28 atoms, 54 k-points): from 18 s (3 steps) to 1.7 min (6 steps) on 16 vCPUs, summing to 5.1 min.", "r²SCAN relaxation in a fixed cell for the elastic constants (28 atoms, 54 k-points, 5 steps): 4 s on one H100 GPU.", "Together these used 86 vCPU-minutes and 4 s of an H100."]}}